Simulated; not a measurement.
{"formula": "Ta4ZnGa", "space_group": "P4/mcc", "property": "optical response and colour of a metal", "method": {"name": "r²SCAN", "program": "dft", "known_error": "In our tests on 21 metals, its reflectance near 633 nm missed the measured one by 4 percentage points in the median, but by 19 to 28 in copper, TiN and AuAl₂, and in an earlier test by 38 in VN."}, "notes": ["The spectrum is that of independent particles, without local fields or spin–orbit coupling. The free electrons' damping isn't calculated, but taken as 0.1 eV. The transitions between bands are smeared by 0.1 eV, and their lifetimes, which would smooth peaks and dips, are left out.", "A reflectance is a flat surface's at normal incidence, and the colour is that of its mirror reflection in daylight. They and ε are means over polarisations. The film is free-standing and has that mean ε, and the sunlight is AM1.5G. The sphere is far smaller than the wavelength, and a value for a range is a mean over photon energy.", "The lowest plasmon is taken as the first energy at which ε₁ rises through zero with an ε₂ under 2, or under 5 if that zero is sharp. The strongest peak of energy loss can lie far higher. Over 8 eV ε₁ often grazes zero, so the plasmon can be many eV wide, and another zero could have counted. Its energy hasn't been tested against measurement."], "values": {"unscreened_plasma_energy_of_free_electrons_eV": 3.72, "least_unscreened_plasma_energy_over_polarisations_eV": 3.05, "polarisation_of_plasmon_and_onset": "along c", "lowest_plasmon_eV": 19.49, "interband_onset_eV": null, "reflectance_percent": {"450 nm": 49, "550 nm": 53, "633 nm": 53, "650 nm": 53}, "permittivity_at_633_nm": {"ε1": 6.5, "ε2": 23}, "interband_ε2": {"0.5 eV": 39, "0.75 eV": 30, "1 eV": 29, "1.25 eV": 26, "1.5 eV": 23, "2 eV": 22, "3 eV": 18, "5 eV": 10}, "colour_CIELAB": {"L*": 78, "a*": -2, "b*": 2, "C*": 3}, "sunlight_absorbed_by_an_opaque_piece_percent": 45, "daylight_through_a_10_nm_film_percent": 20, "width_of_hyperbolic_range_eV": 0.0, "absorption_of_a_small_sphere_in_water_um2_per_um3": {"400 to 700 nm": 12, "700 to 1350 nm": 4.6}, "mean_interband_ε2_from_800_to_2500_nm": 29}, "structure": {"cell": {"a": 6.276, "c": 5.059}, "sites": [["Ta", "8m", 0.1538, 0.3417, 0], ["Zn", "2a", 0, 0, 0.25], ["Ga", "2c", 0.5, 0.5, 0.25]], "relaxed_in": "r²SCAN", "starting_structure": "a calculated one from the Alexandria database"}, "ground_state": {"method": "r²SCAN", "program": "dft", "energy_above_hull_meV_per_atom": 34, "magnetic_order": "none"}, "notes_on_the_results": {"notes": ["The free electrons' plasma energy is 3.72 eV (3.0 across c and 4.8 along c). The plasmon is given for light polarised along c, where the crystal conducts best. That polarisation's ε₁ first rises through zero at 2.03 eV, but with an ε₂ of 15 that is too damped to count as a plasmon. The lowest zero that is sharp, or has little loss, is the plasmon at 19.49 eV.", "For light polarised along c, the ε₂ of the transitions between bands is already over 1 at 0.3 eV, the lowest energy that is looked at, so no onset is given. A clear window, in which it stays under 1 just above the plasmon, is looked for only where the plasmon lies under 5 eV.", "At 633 nm, by axis, ε is 10 + 26i across c and −1.0 + 16i along c. Depending on the polarisation, it reflects 54% across c and 51% along c, a contrast of 2 points by the unrounded values.", "The absorption of a small sphere of it in water has no strong, clear peak between 0.5 and 5 eV, but rises to 42 μm² per μm³ by 5 eV. The sphere's plasmon needs ε₁ near −3.5 and a small ε₂.", "From 4.95 eV to 6.72 eV, ε₁ is negative for one polarisation and positive for another, and that is the widest of several such stretches. But to count as hyperbolic it has to be larger in size than ε₂ in both, and no such range is 0.05 eV wide. Within that stretch it comes nearest at 6.24 eV, where ε is −1.9 + 7.2i across c and 2.4 + 9.0i along c."]}, "run_times": {"this_property": ["r²SCAN single point with independent-particle optics (12 atoms, 300 k-points, 150-point k-mesh for the optics, 180 bands, k·p interpolation between the k-points): 81 s on 4 vCPUs (AMD EPYC)."]}}